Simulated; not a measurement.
{"formula": "LaPd5", "space_group": "Cmmm", "property": "optical response and colour of a metal", "method": {"name": "r²SCAN", "program": "dft", "known_error": "In our tests on 21 metals, its reflectance near 633 nm missed the measured one by 4 percentage points in the median, but by 19 to 28 in copper, TiN and AuAl₂, and in an earlier test by 38 in VN."}, "notes": ["The spectrum is that of independent particles, without local fields or spin–orbit coupling. The free electrons' damping isn't calculated, but taken as 0.1 eV. The transitions between bands are smeared by 0.1 eV, and their lifetimes, which would smooth peaks and dips, are left out.", "A reflectance is a flat surface's at normal incidence, and the colour is that of its mirror reflection in daylight. They and ε are means over polarisations. The film is free-standing and has that mean ε, and the sunlight is AM1.5G. The sphere is far smaller than the wavelength, and a value for a range is a mean over photon energy. The dip is the lowest clear local minimum from 390 to 750 nm, and its place is only rough.", "r²SCAN misplaces the f levels of La, so the transitions from or to them are unreliable.", "The lowest plasmon is taken as the first energy at which ε₁ rises through zero with an ε₂ under 2, or under 5 if that zero is sharp. The strongest peak of energy loss can lie far higher. Over 8 eV ε₁ often grazes zero, so the plasmon can be many eV wide, and another zero could have counted. Its energy hasn't been tested against measurement."], "caution": "The crystal's structure or ground state is in some doubt; see the notes after the results.", "values": {"unscreened_plasma_energy_of_free_electrons_eV": 3.81, "least_unscreened_plasma_energy_over_polarisations_eV": 3.67, "polarisation_of_plasmon_and_onset": "none, as they are those of the mean ε", "lowest_plasmon_eV": 9.35, "interband_onset_eV": null, "reflectance_percent": {"450 nm": 44, "550 nm": 51, "633 nm": 53, "650 nm": 54}, "permittivity_at_633_nm": {"ε1": 1.5, "ε2": 21}, "dip_in_reflectance": {"wavelength_nm": 450, "reflectance_percent": 44}, "interband_ε2": {"0.5 eV": 33, "0.75 eV": 27, "1 eV": 23, "1.25 eV": 25, "1.5 eV": 25, "2 eV": 20, "3 eV": 16, "5 eV": 10}, "colour_CIELAB": {"L*": 76, "a*": 0, "b*": 6, "C*": 6}, "sunlight_absorbed_by_an_opaque_piece_percent": 47, "daylight_through_a_10_nm_film_percent": 25, "width_of_hyperbolic_range_eV": 0.0, "absorption_of_a_small_sphere_in_water_um2_per_um3": {"400 to 700 nm": 15, "700 to 1350 nm": 5.1}, "mean_interband_ε2_from_800_to_2500_nm": 25}, "structure": {"cell": {"a": 4.202, "b": 11.949, "c": 4.147}, "sites": [["La", "2a", 0, 0, 0], ["Pd", "2c", 0.5, 0, 0.5], ["Pd", "4i", 0, 0.3272, 0], ["Pd", "4j", 0, 0.1736, 0.5]], "relaxed_in": "r²SCAN", "starting_structure": "a calculated one from the Alexandria database"}, "ground_state": {"method": "r²SCAN", "program": "dft", "energy_above_hull_meV_per_atom": 61, "magnetic_order": "none"}, "notes_on_the_results": {"notes": ["The free electrons' plasma energy is 3.81 eV (3.8 along a, 3.7 along b and 3.9 along c). The mean ε₁ first rises through zero at 0.86 eV, but with an ε₂ of 26 that is too damped to count as a plasmon. The lowest zero that is sharp, or has little loss, is the plasmon at 9.35 eV.", "The mean ε₂ of the transitions between bands is already over 1 at 0.3 eV, the lowest energy that is looked at, so no onset is given. A clear window, in which it stays under 1 just above the plasmon, is looked for only where the plasmon lies under 5 eV.", "At 633 nm, by axis, ε is 0.52 + 20i along a, 4.7 + 21i along b and −0.80 + 21i along c. Depending on the polarisation, it reflects 53% along a, 51% along b and 55% along c, a contrast of 4 points.", "The absorption of a small sphere of it in water has no strong, clear peak between 0.5 and 5 eV, but rises to 52 μm² per μm³ by 5 eV. The sphere's plasmon needs ε₁ near −3.5 and a small ε₂.", "From 3.06 eV to 4.27 eV, ε₁ is negative for one polarisation and positive for another, and that is the widest of several such stretches. But to count as hyperbolic it has to be larger in size than ε₂ in both, and no such range is 0.05 eV wide. Within that stretch it comes nearest at 3.88 eV, where ε is 2.5 + 12i along a, −2.4 + 11i along b and 0.40 + 10i along c.", "The remaining notes are on the crystal's structure and ground state.", "The crystal lies 61 meV per atom above another structure of this formula, a measured one (COD 1522597) in space group P6/mmm."]}, "run_times": {"this_property": ["r²SCAN single point with independent-particle optics (6 atoms, 560 k-points, 140-point k-mesh for the optics, 121 bands, k·p interpolation between the k-points): 97 s on 4 vCPUs (AMD EPYC)."]}}